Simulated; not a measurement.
{"formula": "Cs2AuVS4", "space_group": "Fddd", "property": "refractive index and optical absorption", "method": {"name": "r²SCAN+rVV10 by independent particles, moved to HSE06's gap, without excitons, local fields, phonons or spin–orbit coupling", "program": "dft", "known_error": "In our tests on 54 crystals with direct gaps over 1.2 eV, it missed the refractive index measured below the gap by 3% on average, while Abbe numbers were about a quarter too high, and absorption near the edge was often only half the measured."}, "notes": ["If p, d or f levels of Au form a band edge, spin–orbit coupling mixes them, which can brighten a weak or forbidden transition, though not one that parity forbids, and can shrink the spread between polarisations.", "The onsets share the error of HSE06's gap. We have no test on such crystals, and in our tests on other compounds of early transition metals HSE06 was usually wider than the measured gap, mostly an edge of absorption, by 0.4 to 1.0 eV.", "Coordinates of k are in the reciprocal axes of the conventional cell.", "The remaining notes are on the crystal's structure and ground state.", "The gap in r²SCAN+rVV10 is typically 20 to 30% too narrow, by our tests."], "caution": "Some of these results are doubtful; see the notes after them.", "structure": {"origin_choice": 2, "cell": {"a": 5.672, "b": 13.945, "c": 23.712}, "sites": [["Cs", "16g", 0.125, 0.125, 0.3016], ["Au", "8a", 0.125, 0.125, 0.125], ["V", "8b", 0.125, 0.125, 0.625], ["S", "32h", 0.0842, 0.2812, 0.821]], "relaxed_in": "r²SCAN+rVV10", "starting_structure": "a calculated one from the Alexandria database"}, "values": {"refractive_index_at_long_wavelengths": 2.34, "electronic_permittivity": 5.49, "refractive_index_at_589_nm": 2.88, "refractive_index_at_589_nm_by_polarisation": {"along a": 2.88, "along b": 3.13, "along c": 2.61}, "birefringence_at_long_wavelengths": 0.22, "birefringence_at_589_nm": 0.517, "abbe_number": null, "onset_of_direct_absorption_at_1_per_μm_eV": 2.09, "onset_above_band_gap_eV": 0.14, "onset_of_direct_absorption_at_10_per_μm_eV": 2.53, "direct_absorption_at_589_nm_per_μm": 2.1, "efficiency_of_an_ideal_solar_cell_0.5_μm_thick_by_direct_absorption_percent": 19.1}, "ground_state": {"method": "r²SCAN+rVV10", "program": "dft", "energy_above_hull_meV_per_atom": 16, "magnetic_order": "none"}, "notes_on_the_results": {"notes": ["Every transition is moved up by 0.74 eV, which makes the least direct gap 2.09 eV, as in HSE06. The band gap in HSE06 is 1.95 eV, and without phonons nothing is absorbed between the two.", "The transition across r²SCAN+rVV10's least direct gap, at a point near k = (0.51, 0, 0), is weak: its Kane energy 2|p|²/m is 0.17 eV, as a mean over polarisations (0.00 along a, 0.52 along b and 0.00 along c). The first transition at that point whose mean Kane energy is 1 eV or more lies 2.75 eV higher.", "Some polarisation reaches 1 per μm at 2.09 eV, and each has done so by 2.25 eV. But they don't all reach it at once until 2.41 eV. By axis, it is first reached at 2.14 eV along a, 2.09 eV along b and 2.24 eV along c.", "Up to 9 eV, the mean ε₂, smoothed by 0.1 eV, has 5 peaks, of which the lowest in energy and the most prominent are 5.2 at 3.1 eV, 3.8 at 4.4 eV, 6.4 at 5.2 eV and 5.3 at 6.0 eV.", "Light of 589 nm lies above the direct gap, so the index there is the real part of a complex one, which we haven't tested and which can change fast with the wavelength. The mean index rises by 0.3785 from 656 to 486 nm, for an Abbe number of 5.0, which doesn't count, since the crystal absorbs at or near those wavelengths.", "Sunlight (AM1.5G) offers 15.8 mA/cm² above the band gap of 1.95 eV, of which a film 500 nm thick on a mirror, with no reflection at its front, absorbs 12.6 by direct transitions. With only the radiative loss of a perfect absorber with that gap, a film's efficiency would be 19.1%."]}, "run_times": {"this_property": ["HSE06 single point with band energies (16 atoms, 40 k-points, bands at 2 k-points): 33 s on 32 vCPUs (Intel Xeon).", "r²SCAN+rVV10 single point with independent-particle optics (16 atoms, 40 k-points, 167 bands, k·p interpolation between the k-points): 2.1 min on 4 vCPUs (Intel Xeon).", "r²SCAN+rVV10 single point with independent-particle optics (16 atoms, 40 k-points, 1 k-point for the optics, 36 empty bands): 97 s on 4 vCPUs (Intel Xeon).", "Together these used 32 vCPU-minutes."]}}